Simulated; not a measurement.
{"formula": "Ta5Fe3", "space_group": "P6_3/mcm", "property": "magnetic ground state among collinear orders", "method": {"name": "r²SCAN", "program": "dft", "known_error": "On metals of V to Ni other than oxides and halides in our tests, it told rightly whether a magnet has a net moment or is an antiferromagnet in 82 of 96, made strong magnets' net moments 14% too large on average, and gave moments to 13 of 22 that have no magnetic order. Its competing phases and elements may have used any of our builds. Put on one zero, their energies agreed within 0.13 meV per atom in nine of ten, but about one magnetic run in fifty ended in another state."}, "notes": ["The moments are spins alone, and a site's is that within a sphere whose radius is about 0.4 of its atom's shortest bond.", "A label such as Ta1 counts that element's sites, in the structure's order.", "The values with spin–orbit coupling rest on a further run, with no atom moved and the spins started along c. All the others leave it out.", "The polarisation is averaged over about 0.1 eV.", "Moments that are too large can reverse the polarisation's sign, as they do in iron.", "r²SCAN puts the magnetic metals Cr, Fe and Co too low in energy beside many of their compounds, so one that has been made can seem unstable, most of all where that element is among its competing phases.", "In our tests r²SCAN made most magnetic metals' net moments too large, a few by over half. A weak moment can be several times too large, and even a large one may not be real."], "caution": "Some of these results are doubtful; see the notes after them.", "structure": {"cell": {"a": 7.438, "c": 5.156}, "sites": [["Ta", "4d", "1/3", "2/3", 0], ["Ta", "6g", 0.2412, 0, 0.25], ["Fe", "6g", 0.5984, 0, 0.25]], "relaxed_in": "r²SCAN", "starting_structure": "a calculated one from the Alexandria database"}, "values": {"magnetic_order": "ferrimagnetic", "kind_of_order_is_decided_in_this_method": true, "net_moment_μB_per_formula_unit": 0.03, "magnetisation_T": 0.003, "site_moments_μB": {"Ta1": 0.05, "Ta2": [0.12, 0.08], "Fe": [2.05, -1.38]}, "spin_polarisation_at_fermi_level_percent": 6, "with_spin_orbit": {"sizes_of_spin_moments_μB": {"Fe": {"from": 1.35, "to": 2.03}}, "net_spin_moment_μB_per_formula_unit": 0.07}, "without_it_on_the_same_k_points": {"sizes_of_spin_moments_μB": {"Fe": {"from": 1.35, "to": 2.05}}, "net_spin_moment_μB_per_formula_unit": 0.12}, "list_of_orders": [{"order": "the ground state's order (spins opposed in none of the Fe–Fe pairs at 2.93 Å, 2/3 at 3.90 Å and 2/3 at 3.93 Å)", "energy_meV_per_magnetic_atom": -25}, {"order": "spins opposed in 1/3 of the Fe–Fe pairs at 2.93 Å, 2/3 at 3.90 Å and 2/3 at 3.93 Å (0.5 to 1.5 μB on Fe)", "energy_meV_per_magnetic_atom": -21}, {"order": "spins opposed in 1/3 of the Fe–Fe pairs at 2.93 Å, 2/3 at 3.90 Å and 1/3 at 3.93 Å (1.0 to 1.3 μB on Fe)", "energy_meV_per_magnetic_atom": -17.4}, {"order": "spins opposed in 2/3 of the Fe–Fe pairs at 2.93 Å, 2/3 at 3.90 Å and 2/3 at 3.93 Å (0.6 to 1.1 μB on Fe)", "energy_meV_per_magnetic_atom": -2.7}, {"order": "spins opposed in all of the Fe–Fe pairs at 2.93 Å, 2/3 at 3.90 Å and 1/3 at 3.93 Å (0.7 μB on Fe)", "energy_meV_per_magnetic_atom": -1.4}, {"order": "no moments", "energy_meV_per_magnetic_atom": 0}]}, "ground_state": {"method": "r²SCAN", "program": "dft", "energy_above_hull_meV_per_atom": 165}, "notes_on_the_results": {"notes": ["By their coarse meshes of k-points, the list's energies can be several meV off.", "Spins are parallel out to 2.96 Å, and opposed in 2/3 of the Fe–Fe pairs at 3.93 Å and in 2/3 at 3.95 Å.", "This is the lowest state found from 20 collinear starts. The list's distances and energies, per Fe, are from rougher runs with fewer k-points, on the structure relaxed from parallel spins. With the two compared states relaxed and with the full k-points, this state lies 37 meV per Fe below the state without moments. The list leaves out further states, from −1.1 up.", "In its magnetic order, a distortion strains the crystal by up to 0.4% and shifts atoms by up to 0.02 Å, which is averaged out in the structure that is given."]}}